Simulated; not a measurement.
{"formula": "Cs2TlInBr6", "space_group": "P2_1/c", "property": "Bader charges", "method": {"name": "r²SCAN+rVV10, with Bader's analysis of the density", "program": "our DFT code", "known_error": "In our tests on over 100 crystals, our DFT code's and VASP's mean charges of an element differed by 0.01 e in the median, and by about 0.3 e at most, in perchlorates, where our DFT code's match a calculation with all the electrons."}, "notes": ["A Bader charge is not an oxidation state: in a salt it's usually smaller, and in an alloy it also counts how the atoms share the space.", "Our own script averages the atoms' charges, and gives any maximum of the density on a bond between two like atoms of a non-metal or metalloid to those atoms.", "The values leave out spin–orbit coupling.", "The remaining notes are on the crystal's structure and ground state.", "Without spin–orbit coupling, the gap in r²SCAN+rVV10 of a halide of Tl or Pb is typically about 10% too narrow.", "With spin–orbit coupling a gap in r²SCAN+rVV10 is usually too narrow, so it needn't be nearer the real one than the gap without."], "structure": {"cell": {"a": 7.988, "b": 8.167, "c": 14.08, "beta": 124.93}, "sites": [["Cs", "4e", 0.2664, 0.0528, 0.7508], ["Tl", "2a", 0, 0, 0], ["In", "2d", 0.5, 0, 0.5], ["Br", "4e", 0.2155, -0.0027, 0.27], ["Br", "4e", 0.2544, 0.6841, 0.0297], ["Br", "4e", 0.3399, 0.2263, 0.0235]], "relaxed_in": "r²SCAN+rVV10", "starting_structure": "a calculated one from the Alexandria database"}, "values": {"mean_charges_e": {"Cs": 0.87, "Tl": 0.69, "In": 1.52, "Br": -0.66}, "mean_basin_volumes_Å3": {"Cs": 41.2, "Tl": 30.0, "In": 15.2, "Br": 41.1}}, "ground_state": {"method": "r²SCAN+rVV10", "program": "our DFT code", "energy_above_hull_meV_per_atom": 23, "magnetic_order": "none"}, "run_times": {"this_property": ["Our DFT code, r²SCAN+rVV10 single point with Bader charges (20 atoms, 60 k-points): 26 s on 16 vCPUs (Intel Xeon)."]}}